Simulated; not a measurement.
{"kind": "the pinning of a ferroelectric domain wall by a point defect", "material": "Hf₀.₅Zr₀.₅O₂ (ordered, in planes that alternate along c)", "phase": "the polar orthorhombic phase (Pca2₁), with its long axis a, its polar and spacer layers of oxygen stacked along b, and its polar axis c. Its non-polar parent is taken as the cubic fluorite", "condition": "on its own relaxed lattice", "wall": "180° wall on (100), with the tetragonal pattern reversed and the polar layers in register", "domains": "B is A under the operation (a,b,−c) about a cation's site of the cubic fluorite. The tetragonal pattern is the oxygen columns' alternating shift along a.", "route": "As the wall moves, the threefold oxygens pass through the cations' plane, into the next tetrahedron along c.", "defect": "Al in place of Hf paired with a vacancy of O, with a charge of +1", "site": "at (0, 0, 0) and (−0.25, −0.25, −0.25) of the non-polar parent's cell. The oxygen's site has 3 cation neighbours in A and 3 in B", "method": "Plane-wave PAW DFT at 0 K, with no applied field and no zero-point energy, in our DFT code, whose builds are named with the runs below. The main method is r²SCAN+rVV10, on whose forces the structures were relaxed. The periodic cell has 192 sites and two walls, and is 42 Å long. Its vectors are held at the clean cell's, midway through a step. The defect repeats every 7.1 Å along the wall, one to 51 Å², and every energy is for that area. A uniform background balances its charge, with no correction. Its images make a charged sheet, whose field can attract a wall that is more polarisable than a domain. One wall was put at 6 places, 2.6 Å apart. At each, the defect began on its own site, wherever the switching had carried that, and its diffusion wasn't searched. Deep in a domain the defect lies 11.1 Å or more from either wall. Each time DFT relaxed it, the learned potential PET-MAD then relaxed 11 shaken copies, and DFT tried the lowest other forms that it found, and those from the wall's other places, if any. PET-MAD also relaxed up to 28 starts each time with one nearby oxygen moved by about 1 Å. DFT tried up to three low forms from those, and any like forms from the other places, short of a hop, which lowered none of the structures. The cell's second wall has a slightly higher form than the first, and fell out of it in 4 of the relaxations. Each time it was put back and the cell relaxed again, so that its fall wouldn't count as the defect's. Switching carries one part of the defect along, and a wall that leaves it behind wasn't calculated. A wall's stated distance leaves out any slide or lean of under a fifth of a step. At its lowest place, the host's moves and any empty site count from a clean cell whose wall lies only about there, which can shift them by 0.1 Å or more. A climbing elastic band joins each place to the next. It began on the clean wall's path, and on another too where PET-MAD found a lower one from other orders of the moving rows. The values in r²SCAN, PBEsol, LDA and HSE06 are single points on the main method's structures, stretched to each one's own lattice, which tend to agree better than separate relaxations would. Our DFT code's energies are on a shifted 2×2×1 k-mesh, at a cutoff of 540 eV (510 in HSE06). Its search for lower electronic states was on for each of those points, which were closed shells, without spin.", "numerical_checks": "For 55 cases in AlN, GaN and ZnO, a cell of 1.5 or 2 times the area, with longer columns, changed 54 bindings by 0.012 eV on average (7% of their mean size, and 0.15 eV at most, though some under 0.04 eV rose by half or more), and one by 0.22 eV, or 46% (GaN's N vacancy with a charge of +3, which took another form in the wider cell). But the barrier through the defect, less the clean wall's, fell in 46 of the 47 that have one, on average by about 100% of its mean size, and in nine enough to change its sign. For three defects in PbTiO₃, at 2.25 times the area, those two changes were 27% and 87%. For six at HfO₂'s Pbca wall, at twice the area, they were 7% and 104%, and for a charged vacancy the second changed sign. At another of HfO₂'s (010) walls three bindings fell by 8 to 38%, most for a charged vacancy that had held the wall partway through a step. So barriers, and such bindings, hold only for the cell that is named. Other walls of fluorites, and the niobates, hadn't been compared so. In 16 cases VASP's bindings on the same structures differed by 4% on average. Three times as many shaken copies changed none of 15 defects in AlN, HfO₂ and PbTiO₃ by over 1 meV, but shakes can miss a lower form altogether. Only fluorites can have had such starts, and the method says if they did. ", "lab_check": "No measured wall energy, barrier or binding energy was found for HfO₂ or ZrO₂, so these values are unchecked. Of the first twelve 180° walls calculated in Hf₀.₅Zr₀.₅O₂, the main method's lowest is the one that is locally Pbca, which is the one that has been imaged (PMC8814215). That is a weak test, since earlier calculations agree. A preprint's line scans find more La at two of HfO₂'s walls than in the domains (arXiv:2603.15041), and our mark, set beforehand, was that La paired with a vacancy binds by over 0.05 eV at more than half of the walls. It does so at four of the six that were calculated, one of them by only 0.07 eV, and the other two give no binding, since the vacancy hops. That too is weak, as it tests only a sign, and our rule for telling a hop was settled after those runs.", "doubts": ["Some of these results are doubtful; see the notes after them."], "frame": "The wall lies in the xy plane, with the domain A above it and B below, and a step moves it upwards, so that B grows. From the non-polar parent, A's cations are shifted against its anions towards +x, and B's towards −x, and at a 90° wall both towards +z as well. A row is a line of atoms along x.", "clean_wall's_barrier_eV": {"r²SCAN+rVV10": 0.112, "r²SCAN": 0.105, "PBEsol": 0.116, "LDA": 0.138, "HSE06": 0.106}, "from_the_last_filled_level_to_the_first_empty_one_on_the_k-mesh_deep_in_A_deep_in_B_and_at_the_lowest_place_eV": {"about": "The charged sheet bends the bands across this cell, which can narrow these by 1 eV or more, and in a squat cell its images can widen them. So they're neither the crystal's gap nor a lone defect's level.", "r²SCAN+rVV10": [3.04, 3.47, 3.87], "HSE06": [4.06, 4.49, 4.91], "with_the_walls_and_no_defect": {"r²SCAN+rVV10": 4.36, "HSE06": 5.48}}, "structure_in_r²SCAN+rVV10": {"about": "The atoms within 3.9 Å of the first-named part of the defect at the lowest of the wall's places, in Å from it. It has hopped there, and a vacancy's centre is still its old site.", "atoms": ["Al 0.000 0.000 0.000", "O 0.724 -0.794 1.531", "O -0.019 -1.633 -0.953", "O 1.574 1.139 0.029", "O -1.845 -0.621 0.339", "O -0.831 1.445 1.119", "O -0.737 1.023 -1.599", "Zr -2.035 2.365 -0.415", "Zr -2.323 0.221 2.210", "Zr 2.540 0.151 2.015", "Zr -2.079 -2.461 -0.424", "O 3.380 -0.901 0.456", "O 0.043 3.388 -1.027", "Hf 0.181 -2.518 2.507", "O 2.375 -1.686 -2.164", "Zr -2.086 0.054 -3.045", "Hf 0.434 2.435 -2.742", "O -1.658 -1.524 2.956", "Hf 0.008 2.682 2.583", "O -0.251 -0.972 -3.602", "Hf 0.450 -2.629 -2.673", "O 1.359 1.288 3.328", "O -1.034 -3.562 1.095", "O 1.558 -3.413 0.973", "O -3.452 0.900 -1.541"]}, "notes_on_the_results": {"doubts": ["In 3 of the 11 states, which are marked below, an atom has entered the vacancy's cage of counter-ions or gone over halfway to its site, or lies over 1.8 Å off the clean wall's path. Their energies include that hop, so no binding, barrier or difference between the domains is given that would rest on them.", "In 3 of the 7 relaxed structures, which are marked below, a host atom lies over 1 Å from its place in the clean cell, so the defect has changed its form there. Any value that rests on them includes that change, which in so narrow a cell can take in a whole layer of oxygen. Such a layer can be half reversed, so the wall's stated distances are then only nominal, a lower form at one place may have been refused as another's, and one step's barrier isn't like for like with other defects'.", "It isn't counted, since an atom had hopped or too much of the host had moved, so the form that is counted is only metastable.", "Beside the wall the search also found a form that is 0.14 eV under the lowest place in r²SCAN+rVV10. It isn't counted, since an atom had hopped or too much of the host had moved.", "At 4 of its places the flat wall was no minimum, and all or part of it moved with no barrier.", "Band 3 has a well on its way. Between its images the highest climbs, upwards and downwards, are 0.87 and 0.26 eV in r²SCAN+rVV10, while the other values count only its top and its ends."]}, "run_times": ["r²SCAN+rVV10 relaxation of the unit cell in our DFT code, with starts or steps proposed by the learned potential PET-MAD, and its Berry phases (12 atoms): 55 s on 8 vCPUs (AMD EPYC).", "r²SCAN+rVV10 relaxations and elastic bands of a clean wall in our DFT code, with starts or steps proposed by the learned potential PET-MAD and a rough term for long-range fields (96 atoms): 1,049 s on 16 vCPUs (AMD EPYC).", "r²SCAN+rVV10 single points in our DFT code, with a search for lower electronic states, 3 runs (96 to 192 atoms): 514 to 3,115 s each on 16 vCPUs (AMD EPYC, AMD EPYC 9755, Intel Xeon).", "r²SCAN+rVV10 relaxations and elastic bands of the clean wall in the defect's cell, in our DFT code, with starts or steps proposed by the learned potential PET-MAD (192 atoms): 2,527 s on 32 vCPUs (AMD EPYC).", "r²SCAN+rVV10 relaxations of the defect with the wall at one place, in our DFT code, with starts or steps proposed by the learned potential PET-MAD, 12 runs (191 atoms): 104 to 1,219 s each on 16 vCPUs (AMD EPYC, Intel Xeon, Intel Xeon 6975P-C, Intel Xeon Platinum 8259CL).", "r²SCAN+rVV10 relaxations in our DFT code, where the defect's forms at the wall's places differed, from each other's, 2 runs (191 atoms): 2,869 to 4,750 s each on 16 vCPUs (AMD EPYC, Intel Xeon).", "a search by the learned potential PET-MAD for forms of the defect with one anion moved far, and r²SCAN+rVV10 relaxations in our DFT code of any low ones, 8 runs (191 atoms): 251 to 780 s each on 16 vCPUs (AMD EPYC, Intel Xeon).", "r²SCAN+rVV10 elastic bands of one step of the wall, in our DFT code, with starts or steps proposed by the learned potential PET-MAD, 4 runs (191 atoms): 1,647 to 12,130 s each on 16 vCPUs (Intel Xeon 6975P-C, Intel Xeon Platinum 8259CL).", "r²SCAN relaxation of the unit cell in our DFT code, with starts or steps proposed by the learned potential PET-MAD, and its Berry phases (12 atoms): 61 s on 8 vCPUs (AMD EPYC).", "r²SCAN single points in our DFT code, with a search for lower electronic states, 2 runs (191 to 192 atoms): 1,567 to 4,855 s each on 16 vCPUs (AMD EPYC, AMD EPYC 9755).", "PBEsol relaxation of the unit cell in our DFT code, with starts or steps proposed by the learned potential PET-MAD, and its Berry phases (12 atoms): 62 s on 8 vCPUs (AMD EPYC).", "PBEsol single points in our DFT code, with a search for lower electronic states, 2 runs (191 to 192 atoms): 370 to 939 s each on 16 vCPUs (AMD EPYC 9755, Intel Xeon).", "LDA relaxation of the unit cell in our DFT code, with starts or steps proposed by the learned potential PET-MAD, and its Berry phases (12 atoms): 55 s on 8 vCPUs (AMD EPYC).", "LDA single points in our DFT code, with a search for lower electronic states, 2 runs (191 to 192 atoms): 613 to 857 s each on 16 vCPUs (AMD EPYC 9755, Intel Xeon).", "HSE06 relaxation of the unit cell in our DFT code, with starts or steps proposed by the learned potential PET-MAD (12 atoms): 60 s on 8 vCPUs (AMD EPYC).", "HSE06 single points in our DFT code, with a search for lower electronic states (192 atoms): 3,895 s on 32 vCPUs (AMD EPYC).", "HSE06 single points in our DFT code, with a search for lower electronic states (191 atoms): 258 s on one H100."]}